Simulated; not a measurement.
{"material": "ScNi on c-BN(110)", "family": "contacts to nitride semiconductors", "design": {"semiconductor": "c-BN", "face": "(110)", "contact": "ScNi"}, "name": "ScNi on c-BN(110)", "semiconductor": "c-BN", "semiconductor_face": "(110)", "contact": "ScNi", "contact_structure": "relaxed from COD 1523178", "contact_space_group": "Pm-3m", "spin": "none, so any magnetic order is left out", "terminating_element": null, "segregated_element": null, "method": "Periodic cells of alternating semiconductor and contact, each with two interfaces and its own orientation of the contact, which takes the strain. The learned potential PET-MAD chose each cell's endings and arrangement. Our DFT code then relaxed all but the semiconductor's middle in r²SCAN (PAW, 480 eV). A barrier joins r²SCAN's Fermi level to the bulk's HSE06 band edges through the electrostatic potential in that middle, with spin–orbit coupling in the valence edge. It and the interface energy are means of the cell's two interfaces. The interface energy is against the bulk semiconductor and the strained contact, whose strain energy is the learned potential's, at the chemical potentials given, which are in the middle of any range that is left free, and against the pure element for any added atoms. That with no reservoir has each cell at the potentials that favour it least, of those that the two crystals allow. A relaxation has settled once its forces are under 0.12 eV/Å and the next step promises under 0.03 eV, or once they are under 0.35 eV/Å and two steps have gained under 0.03 eV.", "check_against_measurements": {"summary": "This method failed its comparison with measurements on such contacts. Against published electron barriers of 13 contacts on GaN and AlN, it was 1.16 eV off (root mean square), though studies of n-type and p-type layers differ by more than that among themselves. Within one study, the difference between two contacts was 1.00 eV off, which is worse than the 0.42 eV of predicting none. AlGaN₂, BN, most compounds and interface energies are unchecked. That comparison came before the search was made to favour stoichiometric faces, and a rerun of most of its cases was still worse than predicting none. The calculated gaps of GaN and AlN are 3.15 and 5.61 eV, against a measured 3.43 (Liu et al., MRS Proceedings) and 6.02 (Physical Review B 82, 075208, 2010). So these values are this method's, and aren't known to be a real contact's.", "properties": {}}, "notes": ["with one cell, the barrier is that of the arrangement found, and another search could give a different one", "every interface is clean and at 0 K; the search lets the outer 3 to 4 Å of each crystal mix, which for a reactive metal can take up most or all of the contact, as that may be only 11 Å thick", "the search is short and can miss the lowest arrangement, and the barriers have no image lowering or band bending", "the k-mesh is shifted to leave out the zone's centre, so states at a band's very edge aren't sampled; a negative barrier means that the Fermi level lies in the band, and its size is rough", "VASP supplied the band edges' small steps from the k-mesh to the true extrema, and the spin–orbit shift", "in choosing the cells, any more or less N than a stoichiometric face has was priced at whichever end of the semiconductor's range of chemical potentials favours it least"], "electron_barrier_eV": 3.04, "hole_barrier_eV": 2.75, "hse06_band_gap_eV": 5.78, "interface_energy_J_per_m2": 2.72, "interface_energy_with_no_reservoir_J_per_m2": 2.72, "values_are": "means over the cells", "cells_without_a_result": 0, "barrier_standard_error_eV": 0.27, "barrier_standard_error_is": "from the 0.27 eV by which such a contact's cells usually scatter", "chemical_potentials_against_the_elements_eV": {"B": -1.32, "N": -1.32, "Sc": -0.49, "Ni": -0.49}, "cells": [{"contact_face": "(110)", "contact_strains_percent": [-0.6, -0.6], "area_angstrom2": 27.7, "formula": "B48N48Ni12Sc12", "electron_barrier_eV": 3.04, "hole_barrier_eV": 2.75, "interface_energy_J_per_m2": 2.72, "k_mesh": [6, 4, 1], "largest_force_eV_per_angstrom": 0.261, "relaxation_settled": true, "thickest_mixed_layer_angstrom": 0.0, "contact_atoms": 24, "contact_atoms_over_3.6_angstrom_from_the_semiconductors": 16, "structure_from_the_learned_potential": {"lattice_angstrom": [[2.555, 3.613, 0.0], [-5.11, 3.613, 0.0], [2.553, -1.795, 34.069]], "species": ["Sc", "Sc", "Ni", "Ni", "Sc", "Sc", "Ni", "Ni", "N", "N", "B", "B", "N", "B", "N", "B", "N", "N", "B", "B", "N", "N", "N", "B", "B", "B", "B", "B", "N", "B", "N", "N", "N", "B", "B", "N", "B", "N", "N", "N", "N", "B", "B", "B", "N", "N", "N", "B", "B", "B", "N", "N", "N", "B", "B", "B", "N", "N", "N", "B", "B", "B", "N", "N", "N", "B", "B", "B", "N", "N", "N", "B", "B", "B", "B", "B", "B", "N", "N", "N", "N", "N", "N", "B", "B", "B", "B", "N", "B", "B", "N", "N", "B", "B", "N", "N", "N", "B", "B", "B", "N", "B", "N", "N", "Ni", "Ni", "Sc", "Sc", "Ni", "Sc", "Ni", "Sc", "Ni", "Ni", "Sc", "Sc", "Ni", "Ni", "Sc", "Sc"], "cartesian_positions_angstrom": [[-1.205, 1.012, -13.704], [-3.802, 2.762, -13.678], [-3.749, 5.396, -13.682], [-1.257, 3.724, -13.641], [0.168, 2.853, -11.544], [-2.52, 4.524, -11.418], [-2.492, 1.855, -11.389], [0.126, 0.236, -11.34], [-2.569, 6.244, -9.639], [-2.528, 2.708, -9.554], [1.234, 1.828, -9.469], [-1.232, 5.53, -9.474], [-0.011, 2.66, -9.472], [-1.28, 1.886, -9.452], [-1.282, 0.863, -8.314], [-0.009, -0.027, -8.304], [-1.268, 4.514, -8.315], [-3.843, 4.462, -8.299], [-2.544, 3.63, -8.284], [-0.004, 3.609, -8.272], [-2.56, 6.297, -7.032], [-2.545, 2.71, -7.019], [-0.002, 2.703, -7.003], [-1.272, 1.801, -6.998], [-1.266, 5.417, -7.008], [1.266, 1.793, -7.003], [-0.003, -0.014, -5.74], [-2.552, 3.609, -5.731], [-1.277, 0.89, -5.745], [0.003, 3.604, -5.732], [-3.836, 4.503, -5.742], [-1.274, 4.508, -5.743], [-2.559, 6.316, -4.47], [-1.277, 1.803, -4.462], [1.274, 1.804, -4.458], [-2.557, 2.703, -4.469], [-1.28, 5.416, -4.462], [-0.004, 2.709, -4.468], [-1.278, 4.517, -3.194], [-3.832, 4.517, -3.194], [-1.278, 0.903, -3.194], [-2.555, 3.613, -3.194], [-5.11, 3.613, -3.194], [0.0, 3.613, -3.194], [-2.555, 2.71, -1.916], [-2.555, 6.323, -1.916], [0.0, 2.71, -1.916], [-1.278, 5.42, -1.916], [1.278, 1.807, -1.916], [-1.278, 1.807, -1.916], [-1.278, 4.517, -0.639], [-3.832, 4.517, -0.639], [-1.278, 0.903, -0.639], [-2.555, 3.613, -0.639], [0.0, 0.0, -0.639], [0.0, 3.613, -0.639], [-2.555, 2.71, 0.639], [-2.555, 6.323, 0.639], [0.0, 2.71, 0.639], [-1.278, 5.42, 0.639], [-3.832, 5.42, 0.639], [-1.278, 1.807, 0.639], [-1.278, 4.517, 1.916], [-3.832, 4.517, 1.916], [-1.278, 0.903, 1.916], [-2.555, 3.613, 1.916], [-5.11, 3.613, 1.916], [0.0, 3.613, 1.916], [-2.555, 2.71, 3.194], [-2.555, 6.323, 3.194], [0.0, 2.71, 3.194], [-1.278, 5.42, 3.194], [1.278, 1.807, 3.194], [-1.278, 1.807, 3.194], [-0.001, -0.0, 4.459], [0.001, 3.617, 4.461], [-2.557, 3.617, 4.459], [-1.277, 0.902, 4.464], [-1.28, 4.518, 4.474], [-3.836, 4.516, 4.472], [-2.553, 6.316, 5.742], [-2.549, 2.708, 5.741], [-0.0, 2.706, 5.747], [-1.273, 1.802, 5.726], [-1.271, 5.421, 5.737], [1.277, 1.805, 5.735], [-0.005, -0.005, 7.001], [-1.278, 0.899, 6.996], [0.005, 3.615, 7.002], [-2.548, 3.623, 7.005], [-1.267, 4.522, 7.023], [-3.838, 4.512, 7.032], [-1.273, 1.814, 8.264], [-1.265, 5.447, 8.283], [-2.559, 6.288, 8.302], [-2.542, 2.715, 8.307], [0.004, 2.683, 8.317], [1.277, 1.794, 8.31], [0.001, 3.706, 9.456], [-2.504, 3.726, 9.473], [1.271, 4.479, 9.468], [-0.032, 0.042, 9.473], [-1.25, 4.528, 9.552], [-3.831, 4.455, 9.644], [1.398, 2.058, 11.335], [-1.207, 3.661, 11.386], [-3.794, 2.721, 11.414], [-1.099, 1.058, 11.542], [-2.532, 1.929, 13.639], [-2.524, 4.58, 13.67], [-5.02, 3.601, 13.682], [0.076, 2.833, 13.699], [1.365, 1.911, 15.936], [-1.209, 3.709, 15.949], [-1.193, 1.005, 15.898], [-3.757, 2.794, 15.914], [0.066, 0.094, 18.115], [-2.471, 1.91, 18.13], [0.074, 2.794, 18.152], [-2.474, 4.616, 18.167]]}, "structure_relaxed_in_r2scan": {"lattice_angstrom": [[2.555, 3.613, 0.0], [-5.11, 3.613, 0.0], [2.563, -1.801, 34.07]], "species": ["Sc", "Sc", "Ni", "Ni", "Sc", "Sc", "Ni", "Ni", "N", "N", "B", "B", "N", "B", "N", "B", "N", "N", "B", "B", "N", "N", "N", "B", "B", "B", "B", "B", "N", "B", "N", "N", "N", "B", "B", "N", "B", "N", "N", "N", "N", "B", "B", "B", "N", "N", "N", "B", "B", "B", "N", "N", "N", "B", "B", "B", "N", "N", "N", "B", "B", "B", "N", "N", "N", "B", "B", "B", "N", "N", "N", "B", "B", "B", "B", "B", "B", "N", "N", "N", "N", "N", "N", "B", "B", "B", "B", "N", "B", "B", "N", "N", "B", "B", "N", "N", "N", "B", "B", "B", "N", "B", "N", "N", "Ni", "Ni", "Sc", "Sc", "Ni", "Sc", "Ni", "Sc", "Ni", "Ni", "Sc", "Sc", "Ni", "Ni", "Sc", "Sc"], "cartesian_positions_angstrom": [[-1.238, 1.003, -13.648], [-3.828, 2.761, -13.624], [-3.763, 5.39, -13.622], [-1.32, 3.724, -13.612], [0.126, 2.839, -11.517], [-2.541, 4.49, -11.324], [-2.49, 1.824, -11.408], [0.11, 0.217, -11.336], [-2.568, 6.247, -9.647], [-2.531, 2.74, -9.568], [1.217, 1.83, -9.513], [-1.222, 5.532, -9.516], [-0.017, 2.689, -9.476], [-1.281, 1.907, -9.472], [-1.28, 0.883, -8.32], [-0.007, -0.02, -8.334], [-1.264, 4.54, -8.307], [-3.843, 4.49, -8.303], [-2.543, 3.65, -8.305], [-0.005, 3.628, -8.295], [-2.567, 6.311, -7.038], [-2.545, 2.718, -7.024], [0.002, 2.712, -7.008], [-1.27, 1.812, -7.015], [-1.273, 5.433, -7.022], [1.266, 1.794, -7.016], [-0.006, -0.005, -5.754], [-2.553, 3.613, -5.742], [-1.282, 0.898, -5.75], [-0.004, 3.607, -5.741], [-3.837, 4.508, -5.742], [-1.277, 4.518, -5.749], [-2.56, 6.322, -4.473], [-1.277, 1.804, -4.471], [1.274, 1.805, -4.468], [-2.557, 2.704, -4.467], [-1.283, 5.418, -4.472], [-0.002, 2.709, -4.463], [-1.278, 4.517, -3.194], [-3.832, 4.517, -3.194], [-1.278, 0.903, -3.194], [-2.555, 3.613, -3.194], [-5.11, 3.613, -3.194], [0.0, 3.613, -3.194], [-2.555, 2.71, -1.916], [-2.555, 6.323, -1.916], [0.0, 2.71, -1.916], [-1.278, 5.42, -1.916], [1.278, 1.807, -1.916], [-1.278, 1.807, -1.916], [-1.278, 4.517, -0.639], [-3.832, 4.517, -0.639], [-1.278, 0.903, -0.639], [-2.555, 3.613, -0.639], [0.0, 0.0, -0.639], [0.0, 3.613, -0.639], [-2.555, 2.71, 0.639], [-2.555, 6.323, 0.639], [0.0, 2.71, 0.639], [-1.278, 5.42, 0.639], [-3.832, 5.42, 0.639], [-1.278, 1.807, 0.639], [-1.278, 4.517, 1.916], [-3.832, 4.517, 1.916], [-1.278, 0.903, 1.916], [-2.555, 3.613, 1.916], [-5.11, 3.613, 1.916], [0.0, 3.613, 1.916], [-2.555, 2.71, 3.194], [-2.555, 6.323, 3.194], [0.0, 2.71, 3.194], [-1.278, 5.42, 3.194], [1.278, 1.807, 3.194], [-1.278, 1.807, 3.194], [-0.0, -0.001, 4.468], [0.002, 3.612, 4.47], [-2.551, 3.613, 4.471], [-1.277, 0.903, 4.464], [-1.273, 4.517, 4.47], [-3.831, 4.512, 4.471], [-2.552, 6.317, 5.744], [-2.55, 2.713, 5.746], [0.001, 2.708, 5.751], [-1.276, 1.803, 5.74], [-1.27, 5.421, 5.747], [1.277, 1.805, 5.748], [-0.006, -0.006, 7.014], [-1.275, 0.906, 7.008], [0.005, 3.623, 7.015], [-2.555, 3.627, 7.02], [-1.273, 4.525, 7.028], [-3.842, 4.517, 7.037], [-1.281, 1.824, 8.295], [-1.268, 5.457, 8.308], [-2.567, 6.3, 8.3], [-2.544, 2.732, 8.303], [-0.002, 2.695, 8.321], [1.269, 1.79, 8.337], [-0.005, 3.717, 9.473], [-2.499, 3.721, 9.515], [1.262, 4.495, 9.474], [-0.059, 0.024, 9.513], [-1.257, 4.547, 9.57], [-3.843, 4.44, 9.648], [1.388, 2.025, 11.336], [-1.211, 3.63, 11.408], [-3.818, 2.684, 11.323], [-1.15, 1.034, 11.516], [-2.594, 1.922, 13.611], [-2.548, 4.571, 13.623], [-5.037, 3.587, 13.621], [0.042, 2.814, 13.646], [1.323, 1.892, 15.927], [-1.241, 3.694, 15.917], [-1.232, 0.986, 15.891], [-3.793, 2.789, 15.9], [0.037, 0.08, 18.151], [-2.509, 1.891, 18.141], [0.04, 2.789, 18.168], [-2.508, 4.6, 18.178]]}}], "run_times": ["structure search with the learned potential PET-MAD (120 atoms): 739 s on 16 vCPUs (AMD EPYC).", "r²SCAN relaxation in our DFT code (120 atoms): 233 s on 16 vCPUs (AMD EPYC).", "r²SCAN single point in our DFT code (120 atoms): 226 s on 16 vCPUs (AMD EPYC)."]}